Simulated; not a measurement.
{"formula": "C8H7NO6", "space_group": "P2_1/m", "property": "electric field gradients and quadrupole couplings", "method": {"name": "r²SCAN+rVV10", "program": "dft", "known_error": "In our tests on 74 crystals, 83 quadrupole couplings of various elements lay typically 10% from the measured ones, and within 25% four times in five, though small ones can be far off."}, "notes": ["The gradients are for atoms at rest. Vzz is the tensor's principal value of largest size. A coupling is the size of eQVzz/h, for the isotope's tabulated quadrupole moment Q (Stone, IAEA, INDC(NDS)-0833, 2021). A site's number counts its element's sites in the structure's order.", "Our tests had no ²H, and no ¹⁴N in a molecule. Where water or a CH₃, NH₃ or NH₄ group turns, a measured coupling is an average, and can be far smaller.", "The remaining notes are on the crystal's structure and ground state.", "In a crystal of molecules, the gap in r²SCAN+rVV10 was typically 35 to 45% narrower than by G₀W₀ in our tests."], "caution": "Some of these results are doubtful; see the notes after them.", "structure": {"cell": {"a": 8.412, "b": 5.686, "c": 8.686, "beta": 101.04}, "sites": [["C", "2e", 0.0133, 0.25, 0.2296], ["C", "2e", 0.2417, 0.25, 0.8328], ["C", "2e", 0.4067, 0.25, 0.7939], ["C", "2e", 0.4288, 0.25, 0.6387], ["C", "2e", 0.5411, 0.25, 0.9134], ["C", "2e", 0.5846, 0.25, 0.6081], ["C", "2e", 0.7153, 0.25, 0.7321], ["C", "2e", 0.8646, 0.25, 0.3099], ["H", "2e", 0.0189, 0.25, 0.4994], ["H", "2e", 0.1307, 0.25, 0.0137], ["H", "2e", 0.3242, 0.25, 0.5435], ["H", "2e", 0.535, 0.25, 0.0362], ["H", "2e", 0.6067, 0.25, 0.4893], ["H", "2e", 0.7909, 0.25, 0.9712], ["H", "2e", 0.8402, 0.25, 0.7181], ["O", "2e", 0.1185, 0.25, 0.7312], ["O", "2e", 0.1478, 0.25, 0.3167], ["O", "2e", 0.2449, 0.25, 0.9836], ["O", "2e", 0.7253, 0.25, 0.2398], ["O", "2e", 0.9008, 0.25, 0.4643], ["O", "2e", 0.981, 0.25, 0.0805], ["N", "2e", 0.6897, 0.25, 0.8795]], "relaxed_in": "r²SCAN+rVV10", "starting_structure": "a measured one from the Crystallography Open Database"}, "values": {"sites": {"C1": {"Vzz_1e21_V_per_m2": 3.32, "asymmetry": 0.26}, "C2": {"Vzz_1e21_V_per_m2": 3.57, "asymmetry": 0.63}, "C3": {"Vzz_1e21_V_per_m2": 2.36, "asymmetry": 0.39}, "C4": {"Vzz_1e21_V_per_m2": 4.73, "asymmetry": 0.16}, "C5": {"Vzz_1e21_V_per_m2": -3.57, "asymmetry": 0.88}, "C6": {"Vzz_1e21_V_per_m2": 3.18, "asymmetry": 0.21}, "C7": {"Vzz_1e21_V_per_m2": -3.87, "asymmetry": 0.95}, "C8": {"Vzz_1e21_V_per_m2": 3.88, "asymmetry": 0.84}, "H1": {"Vzz_1e21_V_per_m2": 3.48, "asymmetry": 0.07, "isotope": "2H", "quadrupole_coupling_size_MHz": 0.24, "highest_NQR_line_MHz": 0.184}, "H2": {"Vzz_1e21_V_per_m2": 1.6, "asymmetry": 0.17, "isotope": "2H", "quadrupole_coupling_size_MHz": 0.111, "highest_NQR_line_MHz": 0.088}, "H3": {"Vzz_1e21_V_per_m2": 2.64, "asymmetry": 0.02, "isotope": "2H", "quadrupole_coupling_size_MHz": 0.182, "highest_NQR_line_MHz": 0.138}, "H4": {"Vzz_1e21_V_per_m2": 2.77, "asymmetry": 0.03, "isotope": "2H", "quadrupole_coupling_size_MHz": 0.191, "highest_NQR_line_MHz": 0.145}, "H5": {"Vzz_1e21_V_per_m2": 2.78, "asymmetry": 0.04, "isotope": "2H", "quadrupole_coupling_size_MHz": 0.192, "highest_NQR_line_MHz": 0.146}, "H6": {"Vzz_1e21_V_per_m2": 2.15, "asymmetry": 0.16, "isotope": "2H", "quadrupole_coupling_size_MHz": 0.149, "highest_NQR_line_MHz": 0.118}, "H7": {"Vzz_1e21_V_per_m2": 2.69, "asymmetry": 0.06, "isotope": "2H", "quadrupole_coupling_size_MHz": 0.186, "highest_NQR_line_MHz": 0.143}, "O1": {"Vzz_1e21_V_per_m2": -14.0, "asymmetry": 0.22, "isotope": "17O", "quadrupole_coupling_size_MHz": 8.68, "highest_NQR_line_MHz": 2.58}, "O2": {"Vzz_1e21_V_per_m2": -13.8, "asymmetry": 0.18, "isotope": "17O", "quadrupole_coupling_size_MHz": 8.54, "highest_NQR_line_MHz": 2.55}, "O3": {"Vzz_1e21_V_per_m2": 12.1, "asymmetry": 0.08, "isotope": "17O", "quadrupole_coupling_size_MHz": 7.48, "highest_NQR_line_MHz": 2.24}, "O4": {"Vzz_1e21_V_per_m2": -14.4, "asymmetry": 0.03, "isotope": "17O", "quadrupole_coupling_size_MHz": 8.94, "highest_NQR_line_MHz": 2.68}, "O5": {"Vzz_1e21_V_per_m2": 12.0, "asymmetry": 0.33, "isotope": "17O", "quadrupole_coupling_size_MHz": 7.45, "highest_NQR_line_MHz": 2.19}, "O6": {"Vzz_1e21_V_per_m2": 9.99, "asymmetry": 0.97, "isotope": "17O", "quadrupole_coupling_size_MHz": 6.18, "highest_NQR_line_MHz": 1.64}, "N": {"Vzz_1e21_V_per_m2": 1.98, "asymmetry": 0.7, "Vzz_axis": "at 88° to the line to its nearest atom, an H", "isotope": "14N", "quadrupole_coupling_size_MHz": 0.978, "highest_NQR_line_MHz": 0.905}}}, "ground_state": {"method": "r²SCAN+rVV10", "program": "dft", "energy_above_hull_meV_per_atom": 172, "magnetic_order": "none"}, "notes_on_the_results": {"notes": ["By Löwdin's projections, N's p orbital along the axis of Vzz holds 1.19 electrons, and the two across it 1.35 each on average. These counts move charge from anions to cations, so they compare only between sites with like neighbours, and to about 0.03 electron. In our tests an imbalance of under 0.2 electron followed the gradient poorly.", "Where the asymmetry is near 1, Vzz's sign and axis say little.", "The remaining notes are on the crystal's structure and ground state.", "Its volume ends 7% smaller than in the measured structure from which it began. The calculation leaves out thermal and zero-point expansion."]}, "run_times": {"this_property": ["r²SCAN+rVV10 single point with electric field gradients (44 atoms, 120 k-points): 13 s on 16 vCPUs (AMD EPYC).", "r²SCAN+rVV10 single point (44 atoms, 120 k-points): 23 s on 16 vCPUs (AMD EPYC).", "Together these used 9.6 vCPU-minutes."]}}